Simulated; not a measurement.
{"guest": "Ta", "face": "θ-CuAl₂(001)", "about": "Ta in place of Cu, from the face inwards. That bears on whether it gathers at the face of a growing film of CuAl2, or is buried in it. The face was cut from the crystal with a = 6.04, c = 4.87 Å, with Al outermost.", "method": "Plane-wave PAW DFT in VASP 6.6.1, with its usual datasets at 450 eV. rev-vdW-DF2 made the structures, from the proposals of the learned potential PET-MAD. RPBE, BEEF-vdW and r²SCAN+rVV10 are single points on those, with all lengths scaled to each one's own lattice. The face is an ideal one, in a small cell with no other defect, and energies are electronic unless they say otherwise. The slab is Al48Cu20, 11.9 Å thick with its lowest 24 atoms held, in a cell of 0.73 nm² by 25.7 Å. Its k-mesh is 3×3 for structures and 4×4 shifted for energies, which are extrapolated from a Gaussian smearing of 0.2 eV, and have a dipole correction. The slab's runs have no spin, and each state was tested for a magnet from one start in rev-vdW-DF2. Against rev-vdW-DF2's, lengths are +1.1% in RPBE, +0.4% in BEEF-vdW, -1.1% in r²SCAN+rVV10. The guest is counted from solid Ta, and the atom that it replaces from solid Cu, which needn't be in equilibrium with this compound.", "search": "One Cu atom was replaced in each of 2 of its planes. At each site, PET-MAD relaxed 32 starts up to 1.5 Å off the site, and DFT the lowest one or two that stayed within 2.4 Å of it and left the other atoms on theirs. Any structure in which whole planes of the film had slid was set aside, even if lower, since these values are for the unfaulted film. The guest may be lower between the atoms, on top of the face, or where a neighbour has filled the site, none of which is sought here, and nor is any barrier.", "known_errors": ["Our check against measurements, mostly quoted ones, had only lone atoms in pure metals, with no halogen and only two on a lattice site. It added the interstitials' zero-point energies. For the deepest H's energy against the enthalpy of solution in the bulk, in 14 cases (H), rev-vdW-DF2 was off by a mean 0.11 eV (24% of their mean size), and by 21% in the changes between them, which met our mark. The first figure is 42% in RPBE, 52% in BEEF-vdW and 23% in r²SCAN+rVV10. For the face's state against the deepest, beside the enthalpy of segregation, in 15 cases (C, S, Si and H), rev-vdW-DF2 was off by a mean 0.29 eV (23% of their mean size), and by 56% in the changes between them, which missed our mark. The first figure is 25% in RPBE, 25% in BEEF-vdW and 30% in r²SCAN+rVV10. Those on a lattice site were off by 0.70 eV (50%) and 0.75 eV (79%), against measurements that we had marked beforehand as weak.", "In random samples, the differences between a case's states and tops moved by a mean 0.01 eV (1% of their mean size) and at most 0.10 eV, in 174 cases, with two more k-points each way in rev-vdW-DF2. Lone atoms' formation energies then moved by a mean 0.01 eV (1% of their mean size) and at most 0.14 eV, in 171 cases. The Bader charges' grid wasn't tested.", "Our DFT code, a second code with its own datasets, differed on the energies between states and tops by a mean 0.02 eV (1% of their mean size) and at most 0.14 eV, in 122 cases, and in r²SCAN+rVV10 by a mean 0.02 eV (1% of their mean size) and at most 0.15 eV, in 122 cases. It didn't repeat the formation energies.", "On lattice sites, a larger slab moved those differences in rev-vdW-DF2 by a mean 0.11 eV (13% of their mean size) and at most 0.53 eV, in 18 cases, and the formation energies by a mean 0.09 eV (5% of their mean size) and at most 0.59 eV, in 20 cases.", "Between the atoms, a larger slab moved those differences in rev-vdW-DF2 by a mean 0.08 eV (4% of their mean size) and at most 0.37 eV, in 9 cases, and the formation energies by a mean 0.05 eV (4% of their mean size) and at most 0.20 eV, in 9 cases.", "With three times the starts, on the same potential, 1 of 119 states and 1 of 15 tops were new or over 0.05 eV lower."], "sites": [{"site_under_the_outermost_atoms_Å": 1.0, "the_guest_lies": "in the site", "formation_energy_eV": {"rev-vdW-DF2": 1.23, "RPBE": 1.12, "BEEF-vdW": 1.1, "r²SCAN+rVV10": 1.26, "range": "0.16 eV, 14% of their mean size", "signs": "agree"}, "energy_over_that_at_3.5_Å_eV": {"rev-vdW-DF2": -0.74, "RPBE": -0.67, "BEEF-vdW": -0.63, "r²SCAN+rVV10": -0.87, "range": "0.24 eV, 33% of their mean size", "signs": "agree"}, "in_rev-vdW-DF2": {"move_off_the_site_Å": 0.42, "height_over_the_clean_face's_outermost_atoms_Å": -0.75, "nearest_neighbours_Å": {"Al": [2.68, 2.68, 2.69, 2.71, 2.75, 2.76, 2.78, 2.93, 2.93], "Cu": [2.72]}, "bader_charge_e": -0.81, "largest_move_of_a_film_atom_Å": 1.03, "it_and_its_neighbours_Å": "Ta 0.00 0.00 -0.75; Al -1.64 1.85 0.26; Al 2.31 -0.26 0.58; Al -2.18 -1.32 0.09; Al 0.65 1.91 -2.57; Cu -0.16 -0.29 -3.46; Al 0.76 -2.52 0.05; Al 2.00 -1.16 -2.26; Al -2.30 0.43 -2.26; Al 1.62 2.33 -0.06; Al -0.91 -2.38 -2.20"}}, {"site_under_the_outermost_atoms_Å": 3.5, "the_guest_lies": "in the site", "formation_energy_eV": {"rev-vdW-DF2": 1.97, "RPBE": 1.79, "BEEF-vdW": 1.72, "r²SCAN+rVV10": 2.13, "range": "0.41 eV, 22% of their mean size", "signs": "agree"}, "in_rev-vdW-DF2": {"move_off_the_site_Å": 0.52, "height_over_the_clean_face's_outermost_atoms_Å": -3.07, "nearest_neighbours_Å": {"Al": [2.62, 2.63, 2.74, 2.75, 2.75, 2.8, 2.8, 2.88, 3.04], "Cu": [2.78, 2.8]}, "bader_charge_e": -0.82, "largest_move_of_a_film_atom_Å": 1.31, "it_and_its_neighbours_Å": "Ta 0.00 0.00 -3.07; Al -2.03 -1.54 -2.46; Al 0.06 2.24 -1.68; Al 1.22 -2.28 -2.17; Al -1.94 0.63 -4.92; Al 1.11 1.96 -4.64; Cu 0.26 -0.17 -5.83; Al -0.41 -2.30 -4.60; Al 2.60 0.55 -2.18; Cu 0.93 0.01 -0.43; Al 2.30 -0.91 -4.55; Al -1.45 0.31 -0.41"}}], "doubts": ["Some of these results are doubtful; see the notes after them."], "notes_on_the_results": {"doubts": ["The state at 3.5 Å has a whole plane of the film shifted sideways by 0.4 Å, so its energy may depend on the slab's size."]}, "run_times": ["rev-vdW-DF2 single points on a crystal at several volumes in VASP, 3 runs (1 to 6 atoms): 398 to 532 s each on 16 vCPUs (AMD EPYC).", "RPBE single points on a crystal at several volumes in VASP, 3 runs (1 to 6 atoms): 24 to 125 s each on 16 vCPUs (AMD EPYC).", "BEEF-vdW single points on a crystal at several volumes in VASP, 3 runs (1 to 6 atoms): 333 to 625 s each on 16 vCPUs (AMD EPYC).", "r²SCAN+rVV10 single points on a crystal at several volumes in VASP, 3 runs (1 to 6 atoms): 81 to 693 s each on 16 vCPUs (AMD EPYC).", "a search with the learned potential PET-MAD, 3 runs (68 atoms): 65 to 106 s each on 16 vCPUs (AMD EPYC).", "rev-vdW-DF2 relaxation of a slab in VASP, with the learned potential PET-MAD choosing the steps, 6 runs (68 atoms): 549 to 1,757 s each on 16 vCPUs (AMD EPYC, Intel Xeon).", "rev-vdW-DF2 single point on a slab in VASP, with Bader's charges by critic2, 3 runs (68 atoms): 354 to 525 s each on 16 vCPUs (AMD EPYC).", "RPBE, BEEF-vdW and r²SCAN+rVV10 single points on a slab in VASP, 3 runs (68 atoms): 2,225 to 3,431 s each on 16 vCPUs (AMD EPYC).", "rev-vdW-DF2 test for spin in VASP, 3 runs (68 atoms): 2,000 to 8,605 s each on 16 vCPUs (AMD EPYC)."]}